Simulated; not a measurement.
{"material": "WN on AlN(10-10)", "family": "contacts to nitride semiconductors", "design": {"semiconductor": "AlN", "face": "(10-10)", "contact": "WN"}, "name": "WN on AlN(10-10)", "semiconductor": "AlN", "semiconductor_face": "(10-10)", "contact": "WN", "contact_structure": "WC type", "contact_space_group": "P-6m2", "spin": "none, so any magnetic order is left out", "terminating_element": null, "segregated_element": null, "method": "Periodic cells of alternating semiconductor and contact, each with two interfaces and its own orientation of the contact, which takes the strain. The learned potential PET-MAD chose each cell's endings and arrangement. Our DFT code then relaxed all but the semiconductor's middle in r²SCAN (PAW, 480 eV). A barrier joins r²SCAN's Fermi level to the bulk's HSE06 band edges through the electrostatic potential in that middle, with spin–orbit coupling in the valence edge. It and the interface energy are means of the cell's two interfaces. The interface energy is against the bulk semiconductor and the strained contact, whose strain energy is the learned potential's, at the chemical potentials given, which are in the middle of any range that is left free, and against the pure element for any added atoms. That with no reservoir has each cell at the potentials that favour it least, of those that the two crystals allow. A relaxation has settled once its forces are under 0.12 eV/Å and the next step promises under 0.03 eV, or once they are under 0.35 eV/Å and two steps have gained under 0.03 eV.", "check_against_measurements": {"summary": "This method failed its comparison with measurements on such contacts. Against published electron barriers of 13 contacts on GaN and AlN, it was 1.16 eV off (root mean square), though studies of n-type and p-type layers differ by more than that among themselves. Within one study, the difference between two contacts was 1.00 eV off, which is worse than the 0.42 eV of predicting none. AlGaN₂, BN, most compounds and interface energies are unchecked. That comparison came before the search was made to favour stoichiometric faces, and a rerun of most of its cases was still worse than predicting none. The calculated gaps of GaN and AlN are 3.15 and 5.61 eV, against a measured 3.43 (Liu et al., MRS Proceedings) and 6.02 (Physical Review B 82, 075208, 2010). So these values are this method's, and aren't known to be a real contact's.", "properties": {}}, "notes": ["every interface is clean and at 0 K; the search lets the outer 3 to 4 Å of each crystal mix, which for a reactive metal can take up most or all of the contact, as that may be only 11 Å thick", "the search is short and can miss the lowest arrangement, and the barriers have no image lowering or band bending", "the k-mesh is shifted to leave out the zone's centre, so states at a band's very edge aren't sampled; a negative barrier means that the Fermi level lies in the band, and its size is rough", "VASP supplied the band edges' small steps from the k-mesh to the true extrema, and the spin–orbit shift"], "electron_barrier_eV": 2.45, "hole_barrier_eV": 3.16, "hse06_band_gap_eV": 5.61, "interface_energy_J_per_m2": 0.29, "interface_energy_with_no_reservoir_J_per_m2": 0.45, "values_are": "means over the cells", "cells_without_a_result": 0, "barrier_standard_error_eV": 0.26, "barrier_standard_error_is": "from the difference between a cell's two interfaces", "chemical_potentials_against_the_elements_eV": {"Al": -3.11, "N": -0.16, "W": -0.16}, "cells": [{"contact_face": "(11-21)", "contact_strains_percent": [0.7, -3.7], "area_angstrom2": 30.9, "formula": "Al33N57W19", "electron_barrier_eV": 2.62, "hole_barrier_eV": 2.99, "interface_energy_J_per_m2": 0.22, "rough_electron_barriers_at_the_semiconductors_upper_and_lower_faces_from_the_field_in_its_middle_eV": [3.02, 2.22], "k_mesh": [6, 4, 1], "largest_force_eV_per_angstrom": 0.193, "relaxation_settled": true, "thickest_mixed_layer_angstrom": 1.0, "contact_atoms": 39, "contact_atoms_over_3.6_angstrom_from_the_semiconductors": 23, "structure_from_the_learned_potential": {"lattice_angstrom": [[0.0, 4.974, 0.0], [-6.212, 0.0, 0.0], [-2.8, 0.118, 37.063]], "species": ["W", "W", "N", "N", "W", "N", "N", "W", "W", "N", "N", "N", "W", "Al", "N", "N", "N", "Al", "N", "Al", "Al", "N", "N", "Al", "N", "N", "Al", "Al", "Al", "N", "Al", "N", "Al", "N", "Al", "N", "Al", "N", "Al", "N", "Al", "N", "Al", "N", "Al", "N", "Al", "N", "Al", "N", "Al", "N", "Al", "N", "Al", "N", "Al", "N", "Al", "N", "Al", "N", "Al", "N", "Al", "N", "Al", "N", "Al", "Al", "N", "N", "N", "Al", "N", "Al", "Al", "N", "Al", "N", "N", "N", "W", "W", "N", "N", "W", "N", "N", "W", "W", "N", "N", "W", "W", "N", "N", "W", "W", "N", "N", "W", "W", "N", "N", "W", "W", "N", "N"], "cartesian_positions_angstrom": [[-0.737, 0.573, -16.237], [-3.87, 3.017, -16.118], [-2.046, 3.851, -15.536], [-4.986, 1.295, -15.546], [-3.205, 0.447, -14.796], [-1.348, 1.381, -14.532], [-4.297, 3.713, -14.192], [-6.079, 2.531, -13.934], [-2.536, 2.814, -13.516], [-0.805, 3.969, -13.006], [-3.238, 1.057, -12.93], [-5.713, 1.51, -12.565], [-0.177, 4.991, -11.438], [-3.216, 0.105, -11.348], [-3.072, 3.208, -11.364], [-6.167, 3.338, -10.686], [-1.625, 0.695, -10.372], [-4.575, 2.514, -10.344], [-4.684, 0.616, -10.332], [-1.623, 2.618, -10.299], [-4.663, 4.961, -8.518], [-4.605, 3.07, -8.525], [-1.592, 3.093, -8.506], [-1.569, 4.979, -8.469], [-0.007, 0.6, -7.65], [-3.115, 0.597, -7.628], [-6.197, 2.502, -7.644], [-3.11, 2.488, -7.58], [0.0, 0.014, -5.822], [0.002, 3.087, -5.855], [-3.108, 0.009, -5.81], [-3.105, 3.09, -5.817], [-1.553, 2.501, -4.931], [-1.553, 0.602, -4.931], [-4.659, 2.501, -4.931], [-4.659, 0.602, -4.931], [-4.659, 0.014, -3.138], [-4.659, 3.089, -3.138], [-1.553, 0.014, -3.138], [-1.553, 3.089, -3.138], [0.0, 2.501, -2.242], [0.0, 0.602, -2.242], [-3.106, 2.501, -2.242], [-3.106, 0.602, -2.242], [-3.106, 0.014, -0.448], [-3.106, 3.089, -0.448], [0.0, 0.014, -0.448], [0.0, 3.089, -0.448], [-4.659, 2.501, 0.448], [-4.659, 0.602, 0.448], [-1.553, 2.501, 0.448], [-1.553, 0.602, 0.448], [-1.553, 0.014, 2.242], [-1.553, 3.089, 2.242], [-4.659, 0.014, 2.242], [-4.659, 3.089, 2.242], [-3.106, 2.501, 3.138], [-3.106, 0.602, 3.138], [0.0, 2.501, 3.138], [0.0, 0.602, 3.138], [0.0, 0.014, 4.931], [0.0, 3.089, 4.931], [-3.106, 0.014, 4.931], [-3.106, 3.089, 4.931], [-1.561, 2.504, 5.83], [-1.559, 0.605, 5.824], [-4.652, 2.501, 5.828], [-4.652, 0.603, 5.827], [-1.565, 4.984, 7.592], [-4.636, 4.98, 7.597], [-4.64, 3.084, 7.649], [-1.578, 3.086, 7.662], [-6.208, 0.588, 8.429], [-0.001, 2.468, 8.489], [-3.095, 0.609, 8.544], [-3.116, 2.515, 8.602], [-0.002, 4.935, 10.155], [-6.186, 3.064, 10.27], [-3.061, 0.069, 10.329], [-3.19, 3.159, 10.519], [-4.722, 0.748, 10.924], [-1.438, 0.692, 11.066], [-4.698, 2.363, 11.699], [-1.382, 2.748, 11.822], [-6.034, 3.836, 12.606], [-2.924, 1.643, 12.815], [-0.98, 0.585, 13.085], [-2.15, 3.972, 13.754], [-5.382, 1.429, 13.81], [-3.455, 0.725, 14.417], [-0.301, 3.121, 14.432], [-1.579, 1.5, 15.104], [-4.726, 4.002, 15.15], [-2.823, 3.198, 15.66], [-5.926, 0.659, 15.733], [-4.07, 1.553, 16.35], [-0.968, 4.013, 16.366], [-2.238, 0.705, 17.006], [-5.321, 3.193, 17.042], [-3.471, 4.032, 17.648], [-0.38, 1.522, 17.66], [-1.639, 3.196, 18.296], [-4.733, 0.702, 18.305], [-2.89, 1.557, 18.946], [-6.014, 4.019, 18.977], [-1.043, 0.671, 19.601], [-4.15, 3.185, 19.628], [-2.253, 4.005, 20.195], [-5.401, 1.52, 20.201]]}, "structure_relaxed_in_r2scan": {"lattice_angstrom": [[0.0, 4.974, 0.0], [-6.212, 0.0, 0.0], [-2.671, -0.027, 37.062]], "species": ["W", "W", "N", "N", "W", "N", "N", "W", "W", "N", "N", "N", "W", "Al", "N", "N", "N", "Al", "N", "Al", "Al", "N", "N", "Al", "N", "N", "Al", "Al", "Al", "N", "Al", "N", "Al", "N", "Al", "N", "Al", "N", "Al", "N", "Al", "N", "Al", "N", "Al", "N", "Al", "N", "Al", "N", "Al", "N", "Al", "N", "Al", "N", "Al", "N", "Al", "N", "Al", "N", "Al", "N", "Al", "N", "Al", "N", "Al", "Al", "N", "N", "N", "Al", "N", "Al", "Al", "N", "Al", "N", "N", "N", "W", "W", "N", "N", "W", "N", "N", "W", "W", "N", "N", "W", "W", "N", "N", "W", "W", "N", "N", "W", "W", "N", "N", "W", "W", "N", "N"], "cartesian_positions_angstrom": [[-0.728, 0.595, -16.268], [-3.866, 3.01, -16.103], [-2.046, 3.813, -15.463], [-4.947, 1.298, -15.504], [-3.158, 0.438, -14.78], [-1.317, 1.409, -14.523], [-4.284, 3.733, -14.205], [-6.08, 2.59, -13.93], [-2.521, 2.837, -13.527], [-0.788, 4.032, -12.995], [-3.249, 1.107, -12.926], [-5.742, 1.624, -12.489], [-0.198, 5.056, -11.453], [-3.228, 0.153, -11.352], [-3.065, 3.262, -11.32], [-6.17, 3.416, -10.646], [-1.645, 0.734, -10.352], [-4.59, 2.553, -10.374], [-4.683, 0.658, -10.317], [-1.615, 2.655, -10.295], [-4.67, 4.967, -8.544], [-4.6, 3.077, -8.507], [-1.59, 3.106, -8.48], [-1.568, 4.994, -8.497], [-0.008, 0.608, -7.646], [-3.117, 0.603, -7.626], [-6.192, 2.514, -7.651], [-3.11, 2.496, -7.583], [-0.0, 0.018, -5.836], [0.002, 3.09, -5.844], [-3.108, 0.012, -5.825], [-3.105, 3.092, -5.806], [-1.553, 2.501, -4.931], [-1.553, 0.602, -4.931], [-4.659, 2.501, -4.931], [-4.659, 0.602, -4.931], [-4.659, 0.014, -3.138], [-4.659, 3.089, -3.138], [-1.553, 0.014, -3.138], [-1.553, 3.089, -3.138], [0.0, 2.501, -2.242], [0.0, 0.602, -2.242], [-3.106, 2.501, -2.242], [-3.106, 0.602, -2.242], [-3.106, 0.014, -0.448], [-3.106, 3.089, -0.448], [0.0, 0.014, -0.448], [0.0, 3.089, -0.448], [-4.659, 2.501, 0.448], [-4.659, 0.602, 0.448], [-1.553, 2.501, 0.448], [-1.553, 0.602, 0.448], [-1.553, 0.014, 2.242], [-1.553, 3.089, 2.242], [-4.659, 0.014, 2.242], [-4.659, 3.089, 2.242], [-3.106, 2.501, 3.138], [-3.106, 0.602, 3.138], [0.0, 2.501, 3.138], [0.0, 0.602, 3.138], [0.0, 0.014, 4.931], [0.0, 3.089, 4.931], [-3.106, 0.014, 4.931], [-3.106, 3.089, 4.931], [-1.559, 2.498, 5.835], [-1.557, 0.601, 5.813], [-4.655, 2.504, 5.845], [-4.652, 0.604, 5.822], [-1.559, 4.984, 7.598], [-4.64, 4.99, 7.619], [-4.65, 3.091, 7.645], [-1.573, 3.089, 7.627], [-6.217, 0.607, 8.436], [-0.015, 2.492, 8.527], [-3.081, 0.611, 8.532], [-3.106, 2.51, 8.578], [-0.008, 4.968, 10.185], [-6.245, 3.106, 10.275], [-3.043, 0.052, 10.334], [-3.152, 3.133, 10.421], [-4.687, 0.69, 10.924], [-1.458, 0.654, 11.167], [-4.563, 2.383, 11.629], [-1.336, 2.66, 11.916], [-5.889, 3.648, 12.695], [-3.129, 1.921, 12.846], [-0.749, 0.437, 13.128], [-1.995, 3.917, 13.77], [-5.285, 1.244, 13.961], [-3.33, 0.652, 14.386], [-0.174, 2.968, 14.494], [-1.445, 1.355, 15.098], [-4.607, 3.844, 15.219], [-2.7, 3.095, 15.658], [-5.807, 0.523, 15.793], [-3.911, 1.422, 16.374], [-0.842, 3.864, 16.381], [-2.094, 0.567, 17.011], [-5.16, 3.069, 17.119], [-3.31, 3.896, 17.641], [-0.228, 1.403, 17.697], [-1.491, 3.082, 18.293], [-4.57, 0.608, 18.332], [-2.717, 1.438, 18.936], [-5.887, 3.88, 19.041], [-0.898, 0.549, 19.665], [-4.011, 3.079, 19.691], [-2.119, 3.848, 20.23], [-5.296, 1.357, 20.255]]}}, {"contact_face": "(11-21)", "contact_strains_percent": [0.7, -3.7], "area_angstrom2": 30.9, "formula": "Al34N53W16", "electron_barrier_eV": 2.29, "hole_barrier_eV": 3.32, "interface_energy_J_per_m2": 0.37, "rough_electron_barriers_at_the_semiconductors_upper_and_lower_faces_from_the_field_in_its_middle_eV": [2.63, 1.95], "k_mesh": [6, 4, 1], "largest_force_eV_per_angstrom": 0.098, "relaxation_settled": true, "thickest_mixed_layer_angstrom": 0.2, "contact_atoms": 33, "contact_atoms_over_3.6_angstrom_from_the_semiconductors": 23, "structure_from_the_learned_potential": {"lattice_angstrom": [[0.0, 4.974, 0.0], [-6.212, 0.0, 0.0], [-1.349, 1.187, 36.118]], "species": ["W", "W", "N", "N", "W", "W", "N", "N", "W", "N", "N", "W", "N", "Al", "N", "Al", "N", "N", "Al", "N", "Al", "N", "Al", "N", "Al", "Al", "N", "Al", "N", "Al", "N", "Al", "N", "Al", "N", "Al", "N", "Al", "N", "Al", "N", "Al", "N", "Al", "N", "Al", "N", "Al", "N", "Al", "N", "Al", "N", "Al", "N", "Al", "N", "Al", "N", "Al", "N", "Al", "N", "Al", "N", "Al", "Al", "N", "N", "N", "Al", "Al", "N", "Al", "N", "Al", "N", "N", "Al", "N", "Al", "W", "N", "N", "W", "N", "N", "W", "W", "N", "N", "W", "W", "N", "N", "W", "W", "N", "N", "W", "W", "N", "N"], "cartesian_positions_angstrom": [[-5.63, 1.917, -15.826], [-2.528, 4.342, -15.737], [-1.323, 1.054, -15.239], [-4.418, 3.546, -15.191], [-6.218, 4.414, -14.573], [-3.136, 1.871, -14.481], [-1.8, 3.529, -13.976], [-5.105, 1.114, -13.957], [-0.55, 2.043, -13.18], [-2.425, 1.189, -12.795], [-0.051, 2.608, -11.47], [-2.988, 0.136, -11.27], [-3.097, 3.266, -11.091], [-4.697, 2.547, -10.41], [-4.488, 0.675, -10.335], [-1.543, 2.53, -10.314], [-1.635, 0.619, -10.167], [-4.692, 3.091, -8.594], [-4.654, 4.987, -8.536], [-1.536, 3.08, -8.529], [-1.548, 4.96, -8.42], [-6.192, 0.598, -7.624], [-3.124, 2.494, -7.646], [-3.121, 0.597, -7.606], [-6.203, 2.493, -7.619], [0.008, 0.013, -5.813], [0.002, 3.088, -5.84], [-3.112, 0.011, -5.81], [-3.11, 3.086, -5.855], [-1.553, 2.501, -4.931], [-1.553, 0.602, -4.931], [-4.659, 2.501, -4.931], [-4.659, 0.602, -4.931], [-4.659, 0.014, -3.138], [-4.659, 3.089, -3.138], [-1.553, 0.014, -3.138], [-1.553, 3.089, -3.138], [0.0, 2.501, -2.242], [0.0, 0.602, -2.242], [-3.106, 2.501, -2.242], [-3.106, 0.602, -2.242], [-3.106, 0.014, -0.448], [-3.106, 3.089, -0.448], [0.0, 0.014, -0.448], [0.0, 3.089, -0.448], [-4.659, 2.501, 0.448], [-4.659, 0.602, 0.448], [-1.553, 2.501, 0.448], [-1.553, 0.602, 0.448], [-1.553, 0.014, 2.242], [-1.553, 3.089, 2.242], [-4.659, 0.014, 2.242], [-4.659, 3.089, 2.242], [-3.106, 2.501, 3.138], [-3.106, 0.602, 3.138], [0.0, 2.501, 3.138], [0.0, 0.602, 3.138], [0.0, 0.014, 4.931], [0.0, 3.089, 4.931], [-3.106, 0.014, 4.931], [-3.106, 3.089, 4.931], [-1.561, 2.503, 5.832], [-1.565, 0.602, 5.838], [-4.651, 2.501, 5.819], [-4.648, 0.604, 5.82], [-4.623, 4.985, 7.593], [-1.585, 4.989, 7.624], [-4.633, 3.089, 7.626], [-1.575, 3.087, 7.654], [-6.195, 0.608, 8.401], [-6.198, 2.487, 8.468], [-3.119, 2.5, 8.579], [-3.125, 0.593, 8.615], [-6.155, 4.947, 10.105], [-6.167, 3.098, 10.253], [-3.142, 5.006, 10.472], [-3.132, 3.097, 10.472], [-1.413, 0.648, 11.034], [-1.499, 2.551, 11.155], [-4.81, 0.58, 11.263], [-4.707, 2.49, 11.333], [-0.254, 0.716, 12.708], [-5.228, 2.418, 13.22], [-1.91, 4.784, 13.418], [-0.858, 3.164, 13.891], [-5.788, 4.762, 14.528], [-2.629, 2.318, 14.65], [-4.515, 3.041, 15.028], [-1.492, 0.621, 15.171], [-0.146, 2.238, 15.793], [-3.266, 4.721, 15.883], [-2.058, 3.082, 16.466], [-5.136, 0.578, 16.366], [-0.793, 4.734, 17.086], [-3.922, 2.217, 17.056], [-2.686, 0.571, 17.774], [-5.75, 3.067, 17.671], [-1.407, 2.236, 18.369], [-4.535, 4.709, 18.372], [-3.292, 3.046, 19.024], [-0.15, 0.564, 19.006], [-2.019, 4.7, 19.637], [-5.131, 2.218, 19.664]]}, "structure_relaxed_in_r2scan": {"lattice_angstrom": [[0.0, 4.974, 0.0], [-6.212, 0.0, 0.0], [-1.453, 1.162, 36.116]], "species": ["W", "W", "N", "N", "W", "W", "N", "N", "W", "N", "N", "W", "N", "Al", "N", "Al", "N", "N", "Al", "N", "Al", "N", "Al", "N", "Al", "Al", "N", "Al", "N", "Al", "N", "Al", "N", "Al", "N", "Al", "N", "Al", "N", "Al", "N", "Al", "N", "Al", "N", "Al", "N", "Al", "N", "Al", "N", "Al", "N", "Al", "N", "Al", "N", "Al", "N", "Al", "N", "Al", "N", "Al", "N", "Al", "Al", "N", "N", "N", "Al", "Al", "N", "Al", "N", "Al", "N", "N", "Al", "N", "Al", "W", "N", "N", "W", "N", "N", "W", "W", "N", "N", "W", "W", "N", "N", "W", "W", "N", "N", "W", "W", "N", "N"], "cartesian_positions_angstrom": [[-5.586, 1.927, -15.805], [-2.479, 4.355, -15.721], [-1.28, 1.083, -15.213], [-4.369, 3.586, -15.184], [-6.169, 4.422, -14.577], [-3.091, 1.905, -14.455], [-1.784, 3.514, -13.971], [-5.075, 1.134, -13.945], [-0.494, 2.08, -13.179], [-2.37, 1.182, -12.793], [-0.05, 2.634, -11.433], [-2.996, 0.137, -11.275], [-3.089, 3.276, -11.066], [-4.702, 2.552, -10.414], [-4.483, 0.687, -10.32], [-1.537, 2.519, -10.32], [-1.648, 0.619, -10.158], [-4.694, 3.096, -8.582], [-4.656, 4.992, -8.55], [-1.539, 3.082, -8.522], [-1.551, 4.962, -8.432], [-6.194, 0.602, -7.621], [-3.126, 2.496, -7.653], [-3.123, 0.598, -7.6], [-6.206, 2.497, -7.626], [0.008, 0.014, -5.822], [0.002, 3.088, -5.836], [-3.113, 0.012, -5.818], [-3.11, 3.086, -5.85], [-1.553, 2.501, -4.931], [-1.553, 0.602, -4.931], [-4.659, 2.501, -4.931], [-4.659, 0.602, -4.931], [-4.659, 0.014, -3.138], [-4.659, 3.089, -3.138], [-1.553, 0.014, -3.138], [-1.553, 3.089, -3.138], [0.0, 2.501, -2.242], [0.0, 0.602, -2.242], [-3.106, 2.501, -2.242], [-3.106, 0.602, -2.242], [-3.106, 0.014, -0.448], [-3.106, 3.089, -0.448], [0.0, 0.014, -0.448], [0.0, 3.089, -0.448], [-4.659, 2.501, 0.448], [-4.659, 0.602, 0.448], [-1.553, 2.501, 0.448], [-1.553, 0.602, 0.448], [-1.553, 0.014, 2.242], [-1.553, 3.089, 2.242], [-4.659, 0.014, 2.242], [-4.659, 3.089, 2.242], [-3.106, 2.501, 3.138], [-3.106, 0.602, 3.138], [0.0, 2.501, 3.138], [0.0, 0.602, 3.138], [0.0, 0.014, 4.931], [0.0, 3.089, 4.931], [-3.106, 0.014, 4.931], [-3.106, 3.089, 4.931], [-1.561, 2.503, 5.842], [-1.563, 0.602, 5.832], [-4.65, 2.5, 5.829], [-4.648, 0.605, 5.814], [-4.623, 4.988, 7.598], [-1.58, 4.993, 7.629], [-4.632, 3.092, 7.622], [-1.573, 3.09, 7.65], [-6.192, 0.611, 8.4], [-6.196, 2.491, 8.484], [-3.116, 2.506, 8.591], [-3.12, 0.6, 8.595], [-6.155, 4.954, 10.124], [-6.162, 3.102, 10.249], [-3.134, 5.03, 10.463], [-3.134, 3.115, 10.453], [-1.417, 0.673, 11.018], [-1.498, 2.588, 11.2], [-4.797, 0.598, 11.246], [-4.707, 2.501, 11.334], [-0.265, 0.693, 12.737], [-5.25, 2.426, 13.215], [-1.934, 4.821, 13.442], [-0.89, 3.167, 13.889], [-5.822, 4.775, 14.529], [-2.657, 2.306, 14.662], [-4.551, 3.02, 15.038], [-1.51, 0.604, 15.178], [-0.155, 2.232, 15.807], [-3.275, 4.738, 15.914], [-2.079, 3.082, 16.466], [-5.148, 0.56, 16.385], [-0.814, 4.728, 17.097], [-3.955, 2.227, 17.08], [-2.714, 0.558, 17.79], [-5.795, 3.052, 17.7], [-1.459, 2.232, 18.371], [-4.567, 4.699, 18.379], [-3.338, 3.028, 19.027], [-0.19, 0.548, 18.999], [-2.05, 4.708, 19.654], [-5.178, 2.208, 19.661]]}}], "notes_on_the_results": {"notes": ["the search could add or remove atoms at the chemical potentials given, as if from a reservoir, and the interface energy includes what that gained; had the two crystals been their only source, with pure elements left over, the same cells would give 0.45 J/m², or less if those elements reacted in turn"]}, "run_times": ["structure search with the learned potential PET-MAD, 5 runs (103 to 225 atoms): 567 to 1,422 s each on 16 vCPUs (AMD EPYC, Intel Xeon).", "r²SCAN relaxation in our DFT code, 2 runs (103 to 109 atoms): 135 to 236 s each on 16 vCPUs (AMD EPYC).", "r²SCAN single point in our DFT code (109 atoms): 227 s on 16 vCPUs (AMD EPYC).", "r²SCAN single point in our DFT code (103 atoms): 45 s on 16 vCPUs (AMD EPYC)."]}